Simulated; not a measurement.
{"material": "I4₁md NbAs(001) on I4₁/amd YSi₂(001)", "family": "joints between two conductors", "design": {"substrate": "YSi2", "film": "NbAs", "fit": 1}, "method": "One abrupt interface between two stoichiometric slabs in vacuum, at 0 K, with the film strained to the substrate. Indices are on the axes of each space group's standard setting. Each crystal was relaxed beforehand in r²SCAN+rVV10 in VASP. The learned potential PET-MAD ranked its faces and endings, and with D3 chose the arrangement, and but for magnetic metals and some other magnets set the film's thinning and inner displacements and each slab's far face, which DFT holds as they are. On earlier builds of our DFT code (PAW, 480 eV, dipole correction), r²SCAN+rVV10 first relaxed up to 6 Å on each side of the interface, and the same atoms of each slab alone, for up to three pairs of endings. The reported pair is the one that then had the highest work of separation less the cost of its two cuts, which is the potential's less what the bare slabs gain in DFT. The (001) of NbAs is cut with its metal outermost. Wherever its bare slab's outer plane isn't yet wholly of As, the method starts that slab again with its outer bilayer slid and turned over, so that each Nb lies over an atom of As in the next bilayer, and each As over one of Nb. The film is then joined to the substrate again. PET-MAD, with D3, tries 48 placings of the two relaxed slabs as rigid bodies, and r²SCAN+rVV10 relaxes the best. That cell ends 0.63 J/m² above the first, so the first is reported. In the reported joined cell, NbAs's outer plane is still wholly of Nb. The other bare slab is the search's own, and may not be its lowest.", "check_against_measurements": {"summary": "The works were compared with published values for 30 pairs. The 6 pairs of solid elements, whose values rest on estimated surface energies, were 0.27 J/m² off (root mean square), but the 24 of a metal on a carbide, nitride or boride, mostly measured as liquid drops and then raised by 28% (the median by which the solid metals' calculated surface energies exceed their liquids' measured surface tensions), were 1.3 J/m² too high on average, and their differences hardly beat predicting none (1.15 against 1.26 J/m²). The work functions of 41 faces, nearly all of elements, were 0.31 eV off, and 0.11 eV too low on average. Works between other compounds, and the distance, are unchecked. About a fifth of the library was added after this comparison: most of its magnets, ordered alloys and semimetals, every crystal of over 24 atoms, and those with Pr, Nd or a noble gas.", "properties": {"work of separation": {"bar": "missed, with an error in a change of 1.18 J/m², against a bar of 0.45 and 1.44 for predicting no change", "least_change_taken_as_resolved": "1.45 J/m²"}, "contact potential": {"bar": "missed, with an error in a change of 0.41 eV, against a bar of 0.30 and 0.82 for predicting no change", "least_change_taken_as_resolved": "0.45 eV"}}}, "warnings": ["Nothing tests how far the two crystals would react in time, or whether this interface could be grown. Other faces, endings or oxygen contents can give very different values."], "caution": "Some of these results are doubtful; see the notes after them.", "substrate": {"formula": "YSi2", "space_group": "I4_1/amd", "lattice_lengths_A": [3.953, 3.953, 14.593], "face": "(001)", "cells_in_the_ending": 1, "outer_planes_before_relaxing": "Si, Y at 1.2 Å, Si at 2.4 Å", "on_the_relaxed_bare_face": "each element's outermost atom lies at a depth of 0.0 Å for Si and 1.1 Å for Y", "bare_work_function_eV": 4.48}, "film": {"formula": "NbAs", "space_group": "I4_1md", "lattice_lengths_A": [3.454, 3.454, 11.718], "face": "(001)", "cells_in_the_ending": 1, "outer_planes_before_relaxing": "Nb, As at 1.0 Å, Nb at 2.9 Å", "on_the_relaxed_bare_face": "each element's outermost atom lies at a depth of 0.0 Å for As and 0.9 Å for Nb", "note": "The lattice lengths are the unstrained crystal's, and the bare levels the strained film's.", "bare_work_function_eV": 4.49}, "fit": "5 cells of NbAs(001) on 4 of YSi₂(001), with [120] along [010], in 62.5 Å² and 88 atoms; the film is strained by +2.4% and +2.4% in the plane and −2.0% along its normal", "values": {"work_of_separation_J_per_m2": 1.55, "shortest_distance_across_A": 2.47, "contact_potential_eV": 0.01}, "standard_errors": {}, "definitions": {"work_of_separation_J_per_m2": "The energy to part the interface into two relaxed slabs, with the film still strained.", "shortest_distance_across_A": "The shortest distance between an atom of the substrate and one of the film.", "contact_potential_eV": "The film's work function less the substrate's, on the bare faces that join."}, "search": ["the learned potential PET-MAD, with D3's dispersion, relaxed 32 placings, and has a work of separation of 3.23 J/m² for this one, against its own bare slabs", "YSi₂ ends, before relaxing and in one cell of its face, in Si, Y at 1.2 Å, Si at 2.4 Å", "NbAs ends, before relaxing and in one cell of its face, in Nb, As at 1.0 Å, Nb at 2.9 Å"], "other_endings": [], "bonding": "shortest distance across 2.47 Å (Nb–Si, the film's atom first); contacts within 1.17 times their covalent radii and 0.7 Å of both atoms' shortest: Nb–Si 16.0 per nm² at 2.47–3.13 Å, As–Si 3.2 per nm² at 2.60 Å, Nb–Y 3.2 per nm² at 3.33–3.34 Å, As–Y 3.2 per nm² at 3.56–3.60 Å", "structure": {"cell_A": [[7.905, 0.0, 0.0], [0.0, 7.905, 0.0], [0.0, 0.0, 38.4]], "symbols": "Si Y Si Si Y Si Si Y Si Si Y Si Si Y Si Si Y Si Si Y Si Si Y Si Si Y Si Si Y Si Si Y Si Si Y Si Si Y Si Si Y Si Si Y Si Si Y Si As Nb As Nb As Nb As Nb As Nb As Nb As Nb As Nb As Nb As Nb As Nb As Nb As Nb As Nb As Nb As Nb As Nb As Nb As Nb As Nb", "substrate_atoms": 48, "positions_from_the_learned_potential_A": [[1.98, 7.9, 7.07], [0.0, 1.97, 8.17], [1.98, 7.9, 9.36], [1.98, 1.97, 10.61], [7.91, 7.9, 11.8], [1.98, 1.98, 12.92], [0.0, 1.98, 14.17], [1.98, 7.9, 15.26], [0.08, 2.01, 16.5], [0.08, 0.01, 17.73], [1.9, 1.91, 19.19], [4.03, 3.63, 20.28], [1.98, 3.95, 7.07], [0.0, 5.93, 8.17], [1.98, 3.95, 9.36], [1.98, 5.93, 10.61], [7.91, 3.95, 11.8], [1.98, 5.93, 12.92], [0.0, 5.93, 14.17], [1.97, 3.95, 15.24], [0.12, 5.91, 16.52], [0.15, 3.95, 17.83], [2.04, 5.98, 19.17], [4.55, 7.69, 19.98], [5.93, 7.9, 7.07], [3.96, 1.97, 8.17], [5.93, 7.9, 9.36], [5.93, 1.97, 10.61], [3.95, 7.9, 11.8], [5.93, 1.98, 12.92], [3.95, 1.98, 14.17], [5.93, 7.9, 15.32], [3.83, 1.99, 16.52], [3.87, 7.89, 17.73], [5.87, 2.06, 18.58], [7.84, 4.27, 20.27], [5.93, 3.95, 7.07], [3.96, 5.93, 8.17], [5.93, 3.95, 9.36], [5.93, 5.93, 10.61], [3.95, 3.95, 11.8], [5.93, 5.93, 12.92], [3.95, 5.93, 14.17], [5.93, 3.95, 15.34], [3.89, 5.9, 16.5], [3.79, 3.95, 17.84], [5.99, 5.83, 18.59], [7.3, 0.22, 19.99], [0.4, 3.16, 31.33], [1.19, 5.54, 30.43], [1.98, 3.95, 28.45], [7.52, 4.75, 27.51], [1.19, 5.54, 25.56], [0.4, 3.14, 24.65], [1.16, 1.55, 22.69], [6.75, 2.35, 21.76], [1.98, 7.91, 31.33], [2.78, 2.37, 30.43], [3.57, 0.79, 28.45], [1.19, 1.59, 27.51], [2.77, 2.38, 25.56], [1.98, 0.01, 24.64], [2.79, 6.36, 22.69], [0.39, 6.98, 21.9], [5.14, 1.58, 31.33], [5.94, 3.96, 30.43], [6.73, 2.37, 28.45], [4.36, 3.17, 27.51], [5.93, 3.96, 25.59], [5.16, 1.58, 24.67], [5.93, 0.0, 22.74], [3.57, 0.93, 21.91], [6.73, 6.32, 31.33], [7.52, 0.79, 30.43], [0.4, 7.12, 28.45], [5.94, 0.0, 27.51], [7.53, 0.79, 25.58], [6.71, 6.34, 24.67], [7.43, 4.7, 22.8], [5.1, 5.57, 21.76], [3.56, 4.74, 31.33], [4.36, 7.12, 30.43], [5.15, 5.54, 28.45], [2.78, 6.33, 27.51], [4.34, 7.13, 25.58], [3.57, 4.78, 24.65], [4.43, 3.21, 22.81], [1.98, 3.96, 21.91]], "relaxed_positions_A": [[1.98, 7.9, 7.07], [0.0, 1.97, 8.17], [1.98, 7.9, 9.36], [1.98, 1.97, 10.61], [7.91, 7.9, 11.8], [1.98, 1.98, 12.92], [0.0, 1.98, 14.17], [1.97, 7.9, 15.32], [0.07, 2.02, 16.53], [0.09, 0.01, 17.86], [1.88, 1.9, 19.28], [4.07, 3.59, 20.38], [1.98, 3.95, 7.07], [0.0, 5.93, 8.17], [1.98, 3.95, 9.36], [1.98, 5.93, 10.61], [7.91, 3.95, 11.8], [1.98, 5.93, 12.92], [0.0, 5.93, 14.17], [1.98, 3.95, 15.3], [0.11, 5.92, 16.56], [0.17, 3.94, 17.94], [2.07, 5.99, 19.26], [4.62, 7.68, 20.1], [5.93, 7.9, 7.07], [3.96, 1.97, 8.17], [5.93, 7.9, 9.36], [5.93, 1.97, 10.61], [3.95, 7.9, 11.8], [5.93, 1.98, 12.92], [3.95, 1.98, 14.17], [5.93, 7.91, 15.34], [3.83, 1.98, 16.56], [3.86, 7.89, 17.85], [5.86, 2.06, 18.63], [7.8, 4.31, 20.38], [5.93, 3.95, 7.07], [3.96, 5.93, 8.17], [5.93, 3.95, 9.36], [5.93, 5.93, 10.61], [3.95, 3.95, 11.8], [5.93, 5.93, 12.92], [3.95, 5.93, 14.17], [5.93, 3.95, 15.33], [3.88, 5.88, 16.53], [3.77, 3.95, 17.94], [5.99, 5.84, 18.64], [7.22, 0.22, 20.1], [0.4, 3.16, 31.46], [1.19, 5.54, 30.56], [1.98, 3.96, 28.58], [7.51, 4.75, 27.64], [1.19, 5.54, 25.7], [0.4, 3.14, 24.77], [1.16, 1.55, 22.76], [6.71, 2.38, 21.84], [1.98, 7.91, 31.46], [2.77, 2.38, 30.56], [3.56, 0.8, 28.58], [1.19, 1.59, 27.64], [2.78, 2.38, 25.7], [1.98, 0.01, 24.74], [2.8, 6.37, 22.76], [0.38, 6.95, 21.99], [5.14, 1.58, 31.46], [5.93, 3.96, 30.56], [6.72, 2.38, 28.58], [4.35, 3.17, 27.64], [5.93, 3.96, 25.72], [5.17, 1.57, 24.79], [5.93, 0.01, 22.82], [3.59, 0.97, 21.99], [6.72, 6.33, 31.46], [7.51, 0.8, 30.56], [0.4, 7.12, 28.58], [5.93, 0.01, 27.64], [7.53, 0.78, 25.7], [6.7, 6.35, 24.79], [7.44, 4.7, 22.93], [5.15, 5.54, 21.84], [3.56, 4.75, 31.46], [4.35, 7.12, 30.56], [5.14, 5.54, 28.58], [2.77, 6.33, 27.64], [4.34, 7.13, 25.7], [3.56, 4.78, 24.77], [4.42, 3.22, 22.93], [1.98, 3.96, 22.02]], "largest_force_eV_per_A": 0.043}, "notes_on_the_results": {"warnings": ["Alone, the slab of NbAs has rearranged, moving an atom of Nb by 2.1 Å. Its bare levels are that slab's, and the work is measured against it.", "The new slab is one more start, and not a search of the face's reconstructions, and the second joined cell is one more placing. A lower joined cell would have a higher work, and could have another line-up and dipole. The comparison with measurements had each search's own bare slabs and joined cell, so it doesn't test a work that is found this way."]}, "run_times": ["structure search with the learned potential PET-MAD and D3 (88 atoms): 126 s on 16 vCPUs (AMD EPYC).", "r²SCAN+rVV10 relaxation of a slab in our DFT code, 3 runs (40 to 88 atoms): 35 to 158 s each on 16 vCPUs (AMD EPYC, Intel Xeon).", "r²SCAN+rVV10 single point of a slab in our DFT code, 3 runs (40 to 88 atoms): 23 to 104 s each on 16 vCPUs (AMD EPYC, Intel Xeon).", "r²SCAN+rVV10 single point of a slab in our DFT code, 5 runs (40 to 88 atoms): 20 to 135 s each on 8 vCPUs (AMD EPYC, Intel Xeon).", "r²SCAN+rVV10 relaxation of a slab in our DFT code, 2 runs (40 to 88 atoms): 36 to 591 s each on 8 vCPUs (AMD EPYC).", "search of a film's placings with the learned potential PET-MAD and D3 (88 atoms): 45 s on 16 vCPUs (AMD EPYC)."]}